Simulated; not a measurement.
{"formula": "PbBr2", "space_group": "Pnma", "property": "the gap, split-off energies, and Rashba and valley splittings of an insulator", "method": {"name": "a study of the band edges with spin–orbit coupling, starting from the crystal as relaxed in r²SCAN+rVV10", "program": "dft", "settings": {"functional": "r2SCAN"}, "run_in": "r²SCAN with spin–orbit coupling", "as_run": ["The DFT code calculated the crystal again in r²SCAN with spin–orbit coupling, self-consistently and with no atom moved."], "in_general": "The DFT code finds the band edges self-consistently with spin–orbit coupling, on the ground state's structure. A Rashba or other linear coefficient is half the slope at which the spins' branches part, from where time reversal joins them. In r²SCAN, split-off energies lie typically 5% under the measurements in Carrier and Wei (arXiv:cond-mat/0403409). One giant Rashba splitting matches Sakano's photoemission (arXiv:1205.3005). The gaps are too narrow. The DFT code gives the levels and spins. Our own scripts take their differences and slopes, and take the crystal field out of a split-off energy by Hopfield's model."}, "notes": ["The DFT code calculated the crystal again in r²SCAN with spin–orbit coupling, self-consistently and with no atom moved.", "The crystal has an inversion, which with time reversal keeps every level twofold, so no band's spins are split."], "structure": {"cell": {"a": 8.004, "b": 4.725, "c": 9.581}, "sites": [["Pb", "4c", 0.2344, 0.25, 0.0895], ["Br", "4c", 0.0172, 0.25, 0.8384], ["Br", "4c", 0.1419, 0.25, 0.4206]], "relaxed_in": "r²SCAN+rVV10", "starting_structure": "a measured one from the Crystallography Open Database"}, "values": {"band_gap_with_spin–orbit_coupling_in_r²SCAN_in_eV": 2.9, "split-off_energy_of_the_valence_edge_in_r²SCAN_in_eV": null, "spin_splitting_at_the_valence_edge_in_r²SCAN_in_meV": 0, "linear_coefficient_of_the_valence_edge's_spin_splitting_in_r²SCAN_in_eV_Å": 0, "share_of_Rashba's_pattern_in_the_valence_edge's_spins_in_r²SCAN_in_%": 0, "share_of_the_valence_edge's_spins_on_one_axis_in_r²SCAN_in_%": null, "overall_share_of_the_valence_edge's_spins_on_one_axis_in_r²SCAN_in_%": null, "split-off_energy_of_the_conduction_edge_in_r²SCAN_in_eV": null, "spin_splitting_at_the_conduction_edge_in_r²SCAN_in_meV": 0, "linear_coefficient_of_the_conduction_edge's_spin_splitting_in_r²SCAN_in_eV_Å": 0, "share_of_Rashba's_pattern_in_the_conduction_edge's_spins_in_r²SCAN_in_%": 0, "share_of_the_conduction_edge's_spins_on_one_axis_in_r²SCAN_in_%": null, "overall_share_of_the_conduction_edge's_spins_on_one_axis_in_r²SCAN_in_%": null, "valley_splitting_of_the_valence_edge_in_r²SCAN_in_meV": 0}, "notes_on_the_results": {"notes": ["Band gap with the coupling: 2.90 eV, indirect, from a point near k = (0, 0.32, 0) to a point near k = (0, 0, 0.11), against 3.58 eV without it. Here k is in the reciprocal axes of the conventional cell.", "Without the coupling, neither edge is a threefold level that lies clear of the other bands, so no split-off energy is given."]}, "run_times": {"this_calculation": ["r²SCAN single point, 2 runs (12 atoms): 7 s (45 k-points) and 12 s (108 k-points) on 4 vCPUs (AMD EPYC).", "r²SCAN single point with band energies, 3 runs (12 atoms, 45 k-points): from 7 s (bands at 56 k-points) to 13 s (bands at 77 k-points) on 16 vCPUs, summing to 29 s.", "r²SCAN single point with band energies (12 atoms, 45 k-points, bands at 30 k-points): 11 s on 4 vCPUs (AMD EPYC).", "r²SCAN+SOC single point with band energies (12 atoms, 45 k-points, with a search for the band edges over many further k-points): 8.5 min on 16 vCPUs (Intel Xeon).", "Together these used 2.4 vCPU-hours."]}}